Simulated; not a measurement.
{"formula": "BaSi2O5", "space_group": "Pnma", "property": "relaxed structure and ground state", "method": {"name": "PBE0", "program": "dft", "in_general": "The crystal is relaxed with density functional theory in a plane-wave PAW code, using PBE0, a hybrid functional with a quarter of exact exchange, with spin. DFT starts from a learned potential's guess (PET-MAD or PET-OMat) where that lies near the starting structure, and from the starting structure too where the guess goes far. A few collinear magnetic orders are tried wherever a moment survives, and the relaxation keeps the starting symmetry unless such an order lowers it. All this is at 0 K, for perfectly ordered crystals, without zero-point energy, spin–orbit coupling, a Hubbard U or long-range dispersion forces. Here r²SCAN relaxes each crystal first and searches its magnetic orders. PBE0 then relaxes it again on a coarser k-mesh, and its energy is corrected to the usual mesh by the change that r²SCAN shows between the two. In HSE06, where we tested it, that leaves an error of about 2 meV per atom in an insulator, and up to 20 in a metal. Where both functionals give a crystal no moments and a gap of over 0.15 eV, and r²SCAN shows that the coarser mesh displaces its structure, that is corrected in the same way."}, "values": {"volume_Å3_per_atom": 15.24, "density_g_per_cm3": 3.73, "formation_energy_eV_per_atom": -3.065, "band_gap_eV": 7.33, "least_direct_gap_eV": 7.51, "magnetic_order": "none"}, "structure": {"cell": {"a": 13.557, "b": 7.714, "c": 4.663}, "sites": [["Ba", "4c", 0.0438, 0.25, 0.2129], ["Si", "8d", 0.1836, 0.5478, 0.6449], ["O", "4c", 0.338, 0.25, 0.059], ["O", "8d", 0.0866, 0.0377, 0.7657], ["O", "8d", 0.2188, 0.0509, 0.3514]], "relaxed_in": "PBE0", "starting_structure": "a measured one from the Crystallography Open Database", "before_relaxation": {"space_group": "Pnma", "cell": {"a": 13.53, "b": 7.69, "c": 4.63}, "sites": [["Ba", "4c", 0.045, 0.25, 0.213], ["Si", "8d", 0.183, 0.55, 0.637], ["O", "4c", 0.348, 0.25, 0.02], ["O", "8d", 0.084, 0.03, 0.772], ["O", "8d", 0.22, 0.06, 0.354]]}}, "measured": ["Measured at an unlisted temperature: a = 13.530 Å, b = 7.690 Å and c = 4.630 Å (Douglass, American Mineralogist 43, 517, 1958; COD 9000082). The relaxed volume is 1.2% larger. In the measured cell, the relaxed fractional coordinates put every atom within 0.23 Å of its measured place."], "notes_on_the_results": {"notes": ["Relaxed BaSi₂O₅: space group Pnma, 32 atoms in the primitive cell, 15.24 Å³ per atom, 3.73 g/cm³", "Neighbours: Ba has 9 O at 2.71 to 3.11 Å. Si has 4 O (1 at 1.58 and 3 at 1.64 Å) [SiO₄ tetrahedron, angles 105 to 118°]. O1 has 2 Si at 1.64 Å (145° apart) and 1 Ba at 2.99 Å. O2 has 1 Si at 1.58 Å and 3 Ba (1 at 2.71, 1 at 2.84 and 1 at 3.11 Å). O3 has 2 Si at 1.64 Å (136° apart) and 1 Ba at 2.90 Å. The shortest Si–Si distance is 3.04 Å and Ba–Si 3.52 Å.", "DFT ends in this structure both from the starting structure and from a learned potential's guess. Those two relaxations were in r²SCAN, from whose result PBE0 went on.", "Formation energy: −3.065 eV per atom, from bcc Ba (space group Im-3m), Si (space group Fd-3m) and O₂ molecules.", "Magnetism: no moments.", "r²SCAN had relaxed the crystal to 15.11 Å³ per atom.", "Band gap (PBE0): 7.33 eV, indirect, from the zone-boundary point k = (0, 0.5, 0) to Γ. The least direct gap is 7.51 eV, at Γ. On this structure r²SCAN's gap is 5.47 eV, and its least direct gap is 5.64 eV. Here k is in the reciprocal axes of the conventional cell."]}, "run_times": {"this_calculation": ["The learned potential PET-MAD, first guess at the structure, which DFT may not use (32 atoms): 14 s on 4 vCPUs (AMD EPYC).", "r²SCAN single point, 3 runs (32 atoms): from 7 s (6 k-points) to 29 s (24 k-points, spin-polarised) on 4 vCPUs (AMD EPYC), summing to 57 s.", "r²SCAN single point, 2 runs (32 atoms): 8 s (108 k-points) and 18 s (96 k-points) on 16 vCPUs.", "r²SCAN relaxation, 2 runs (32 atoms, 6 steps): 7 s (24 k-points) and 12 s (12 k-points) on 16 vCPUs (AMD EPYC).", "PBE0 relaxation (32 atoms, 6 k-points, 6 steps): 87 s on 16 vCPUs (Intel Xeon).", "r²SCAN single point with band energies (32 atoms, 24 k-points, bands at 44 k-points): 22 s on 16 vCPUs (Intel Xeon).", "r²SCAN single point with band energies (32 atoms, 24 k-points, bands at 8 k-points): 15 s on 4 vCPUs (AMD EPYC).", "PBE0 single point with band energies (32 atoms, 18 k-points, bands at 1 k-point): 36 s on 16 vCPUs (AMD EPYC).", "Together these used 56 vCPU-minutes."]}}